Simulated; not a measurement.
{"material": "amorphous SiO₂/largely crystalline HfO₂ with an oxide layer of 50% Ca and 50% Sn", "family": "dipole layers between amorphous silica and largely crystalline hafnia", "design": {"dopant": "Sn", "codopant": "Ca", "share": 50}, "added_cations_1e14_per_cm2": {"Ca": 3.63, "Sn": 3.63}, "method": "Learned potentials made this structure. NEP89 quenched the two films, and PET-MAD relaxed them, and then, with every mass set to 25 u, melted the middle of the stack at 5000 K, held it at 3200 K for 4.5 ps, cooled it to 1400 K in 9 ps and then to 100 K, and relaxed it. r²SCAN at 500 eV (PAW, Γ point, dipole correction) then relaxed it for up to 12 steps, towards 0.12 eV/Å. Atoms tagged 0 stayed where the potentials put them, and those tagged 2 moved as one body. The undoped stacks' and crystalline oxides' values were calculated beforehand in the DFT code, with the same PAW files. A threshold shift is the vacuum step of a blank, which is the same stack with a layer of HfO₂, less this stack's.", "check_against_measurements": "This method missed its check: for six elements, differences between mean shifts were 0.32 V off, where 0.25 was allowed and predicting no change gives 0.44. That supports a large change's direction, and not its size. The other quantities are unchecked. No measured shift was compared for Ca. No measured shift was compared for Sn.", "limits": "There is no silicon channel, gate metal or fixed charge, and the layer was put at the interface by hand. The potentials have no explicit long-range electrostatics. PET-MAD's energies favour large dipoles more than r²SCAN's do, so it probably exaggerates differences between layers. The slab's free faces can set its gap. The melt's height is fixed by an assumed volume for each oxide, which the added thickness mostly repeats.", "note": "This is one small glass. Its step scatters from glass to glass by 0.6 to 1.2 V, depending on the layer, so only the mean of many is a prediction. A state's shares are as the DFT code divides it among the atoms, and another division would give other shares.", "zero_of_the_shifts": "The blank only adds HfO₂ to HfO₂, which should shift nothing, yet its vacuum step lies 0.26 ± 0.05 V from that of the stack with no layer, for an unknown cause. So the zero of these shifts is unsure by about that much, and those from the blank were mostly more negative than the measured ones.", "threshold_shift_of_all_cells_V": {"mean": -0.522, "standard_error": 0.074, "cells": 123, "mean_from_the_stack_with_no_layer": -0.273}, "r2SCAN": {"vacuum_step_hafnia_less_silica_eV": -1.448, "slab_gap_eV": 3.395, "highest_filled_state_shares": {"O": 0.95, "Si": 0.04, "Hf": 0.0, "Sn": 0.0, "Ca": 0.01}, "lowest_empty_state_shares": {"O": 0.58, "Si": 0.05, "Hf": 0.04, "Sn": 0.3, "Ca": 0.02}, "threshold_shift_V": -0.407, "largest_force_left_eV_per_angstrom": 0.108, "dopants": {"Ca": {"effective_coordination_number": 4.14, "oxygen_bond_angstrom": 2.331, "share_of_its_oxygens_on_Si": 0.81, "share_of_its_oxygens_on_Hf": 0.19}, "Sn": {"effective_coordination_number": 5.09, "oxygen_bond_angstrom": 2.02, "share_of_its_oxygens_on_Si": 0.47, "share_of_its_oxygens_on_Hf": 0.58}}, "Si_O_Si_bridges": 40, "oxygens_on_one_Si": 17, "O_O_bonds": 0}, "structure_from_the_learned_potentials": {"cell_angstrom": [10.5, 10.5, 29.0], "elements": "O O O O O O O O O O Si O O Si O Si O Si Si Si O O Si O Si Si O O O O O O O O O Si Si Si Si O O O O Si Si Si Si O O O O O O Si O Si Si Si O Si Si O O O Si O O O O O O O Hf O O Hf O O O Hf Hf O Hf O Hf Hf Hf Hf O Hf O O Hf O O O Hf Hf Hf O O O O O O O O O O O O Hf Hf O Hf Hf O O O Hf O O Hf O O O O O Hf O O O O O O Hf O O Hf O O O O Hf O O O Sn O O O Ca Sn Sn O O O Ca O Ca O O Ca Sn", "tags": "00000010100110011001011100111000000101111111001101010010101110101011111111121122221111221121212211222221111222121122121111112121212212212211222211111111111111111111", "positions_angstrom": [[5.554, 1.892, 6.355], [6.562, 4.452, 5.846], [10.26, 9.547, 7.792], [0.335, 1.472, 8.911], [4.855, 10.169, 7.719], [3.696, 0.195, 5.378], [8.883, 2.393, 12.344], [0.95, 10.071, 5.465], [1.828, 4.48, 14.759], [6.982, 8.707, 7.82], [5.445, 3.518, 6.649], [2.948, 8.816, 16.466], [3.983, 3.029, 11.917], [2.313, 3.588, 6.282], [0.058, 5.784, 8.057], [3.35, 7.283, 9.631], [3.506, 8.165, 10.964], [0.138, 5.9, 6.443], [1.889, 1.726, 8.514], [3.377, 7.269, 16.26], [4.656, 7.613, 8.624], [1.826, 7.52, 9.003], [5.559, 6.441, 14.376], [7.538, 10.258, 14.325], [2.177, 0.62, 5.838], [10.296, 10.442, 9.12], [5.699, 6.357, 12.685], [2.157, 1.213, 12.288], [7.843, 3.566, 9.841], [8.821, 9.131, 5.761], [3.919, 3.954, 6.191], [5.776, 3.847, 8.239], [0.394, 7.495, 6.093], [2.238, 0.575, 7.447], [6.264, 9.827, 5.579], [7.536, 10.325, 10.463], [7.304, 8.705, 6.206], [2.773, 2.266, 11.172], [0.422, 6.716, 9.342], [8.225, 6.471, 11.939], [8.649, 0.164, 9.384], [6.376, 5.713, 10.212], [3.846, 10.048, 13.424], [2.195, 5.024, 10.918], [7.601, 5.665, 6.289], [6.919, 4.729, 9.043], [7.677, 2.802, 11.298], [4.308, 6.564, 17.369], [7.612, 5.646, 7.911], [3.327, 5.653, 9.932], [9.173, 5.46, 5.842], [6.934, 4.029, 12.14], [2.057, 3.175, 7.83], [10.387, 9.056, 6.249], [0.511, 9.819, 10.366], [5.102, 0.3, 6.235], [7.231, 8.958, 15.269], [5.566, 8.991, 8.585], [0.776, 5.779, 10.64], [2.91, 0.81, 13.721], [6.83, 5.619, 11.772], [7.103, 7.134, 5.752], [6.165, 8.097, 14.355], [1.957, 2.213, 5.416], [9.134, 7.807, 11.453], [1.336, 4.87, 5.932], [6.078, 9.601, 10.039], [8.095, 9.133, 11.479], [1.749, 3.469, 10.763], [9.599, 7.502, 9.894], [2.946, 1.5, 9.757], [7.02, 1.268, 11.112], [3.467, 2.93, 18.445], [1.823, 2.794, 16.939], [1.229, 9.625, 19.739], [1.412, 7.374, 22.089], [8.567, 8.115, 15.551], [4.867, 4.657, 19.374], [8.412, 6.009, 23.565], [10.162, 4.709, 23.194], [4.914, 2.125, 22.092], [4.914, 6.006, 23.561], [9.923, 6.084, 19.496], [8.501, 1.91, 20.022], [10.341, 0.573, 19.467], [6.194, 3.826, 15.973], [6.66, 9.958, 23.191], [6.665, 4.713, 23.192], [7.078, 6.729, 17.867], [6.64, 1.039, 19.457], [6.661, 8.485, 21.799], [8.336, 4.628, 19.774], [1.411, 2.123, 22.093], [1.845, 6.682, 16.621], [1.411, 8.814, 23.614], [8.41, 0.756, 23.569], [0.812, 1.184, 16.339], [6.765, 8.579, 18.69], [10.16, 9.96, 23.192], [3.163, 3.235, 21.808], [10.162, 3.235, 21.806], [8.409, 8.815, 23.611], [4.916, 3.566, 23.618], [6.961, 2.205, 17.897], [4.628, 3.142, 16.941], [1.317, 6.856, 19.764], [5.336, 9.933, 19.196], [4.909, 0.756, 23.564], [10.162, 8.485, 21.802], [3.162, 8.486, 21.802], [1.421, 1.76, 19.962], [8.412, 7.373, 22.087], [3.468, 6.297, 19.221], [9.963, 7.269, 17.863], [4.911, 7.374, 22.087], [3.163, 4.709, 23.194], [8.045, 10.008, 19.132], [1.413, 6.005, 23.562], [1.776, 0.352, 14.778], [6.588, 5.619, 19.557], [4.743, 1.892, 19.917], [6.815, 2.464, 14.79], [1.278, 8.354, 17.988], [10.016, 1.805, 17.906], [8.413, 3.566, 23.619], [10.296, 4.588, 18.171], [10.159, 5.957, 21.606], [2.475, 4.713, 18.41], [8.412, 2.123, 22.094], [9.884, 1.824, 15.176], [1.411, 3.563, 23.622], [3.154, 0.708, 21.608], [0.386, 10.047, 17.439], [3.162, 5.958, 21.608], [10.158, 0.707, 21.609], [3.229, 10.314, 19.632], [4.912, 8.814, 23.615], [6.659, 0.708, 21.608], [8.707, 3.198, 18.357], [5.311, 7.248, 19.916], [1.409, 0.755, 23.566], [6.664, 5.958, 21.604], [6.665, 3.236, 21.805], [3.16, 9.961, 23.192], [3.148, 8.372, 18.96], [3.145, 0.833, 17.953], [6.462, 9.32, 16.697], [3.399, 3.911, 13.692], [2.51, 5.332, 12.475], [4.98, 4.728, 14.504], [4.022, 6.979, 14.795], [5.256, 8.785, 12.283], [8.531, 6.343, 16.437], [1.18, 4.718, 16.666], [10.048, 5.441, 15.528], [7.837, 4.439, 17.011], [10.362, 7.854, 12.48], [1.699, 9.204, 11.966], [3.688, 2.041, 14.433], [4.387, 0.031, 16.179], [8.252, 7.262, 20.012], [6.832, 5.824, 15.25], [0.362, 5.8, 13.447], [8.35, 1.539, 14.08]]}, "structure_after_r2SCAN": {"cell_angstrom": [10.5, 10.5, 29.0], "elements": "O O O O O O O O O O Si O O Si O Si O Si Si Si O O Si O Si Si O O O O O O O O O Si Si Si Si O O O O Si Si Si Si O O O O O O Si O Si Si Si O Si Si O O O Si O O O O O O O Hf O O Hf O O O Hf Hf O Hf O Hf Hf Hf Hf O Hf O O Hf O O O Hf Hf Hf O O O O O O O O O O O O Hf Hf O Hf Hf O O O Hf O O Hf O O O O O Hf O O O O O O Hf O O Hf O O O O Hf O O O Sn O O O Ca Sn Sn O O O Ca O Ca O O Ca Sn", "tags": "00000010100110011001011100111000000101111111001101010010101110101011111111121122221111221121212211222221111222121122121111112121212212212211222211111111111111111111", "positions_angstrom": [[5.554, 1.892, 6.355], [6.562, 4.452, 5.846], [10.26, 9.547, 7.792], [0.335, 1.472, 8.911], [4.855, 10.169, 7.719], [3.696, 0.195, 5.378], [8.944, 2.396, 12.25], [0.95, 10.071, 5.465], [1.956, 4.534, 14.686], [6.982, 8.707, 7.82], [5.445, 3.518, 6.649], [3.097, 8.941, 16.346], [4.066, 3.067, 11.846], [2.313, 3.588, 6.282], [0.058, 5.784, 8.057], [3.343, 7.298, 9.608], [3.483, 8.172, 10.947], [0.138, 5.9, 6.443], [1.889, 1.726, 8.514], [3.524, 7.394, 16.15], [4.656, 7.613, 8.624], [1.827, 7.533, 8.965], [5.675, 6.495, 14.327], [7.615, 10.342, 14.211], [2.177, 0.62, 5.838], [10.296, 10.442, 9.12], [5.775, 6.384, 12.644], [2.235, 1.252, 12.249], [7.857, 3.567, 9.806], [8.821, 9.131, 5.761], [3.919, 3.954, 6.191], [5.776, 3.847, 8.239], [0.394, 7.495, 6.093], [2.238, 0.575, 7.447], [6.264, 9.827, 5.579], [7.544, 10.328, 10.457], [7.304, 8.705, 6.206], [2.839, 2.301, 11.133], [0.438, 6.724, 9.33], [8.295, 6.462, 11.914], [8.653, 0.171, 9.377], [6.399, 5.72, 10.206], [3.968, 10.119, 13.379], [2.242, 5.04, 10.877], [7.601, 5.665, 6.289], [6.919, 4.729, 9.043], [7.701, 2.805, 11.257], [4.481, 6.706, 17.25], [7.612, 5.646, 7.911], [3.342, 5.666, 9.866], [9.173, 5.46, 5.842], [6.993, 4.037, 12.123], [2.057, 3.175, 7.83], [10.387, 9.056, 6.249], [0.509, 9.825, 10.368], [5.102, 0.3, 6.235], [7.338, 9.044, 15.164], [5.566, 8.991, 8.585], [0.815, 5.797, 10.632], [3.013, 0.862, 13.664], [6.897, 5.624, 11.749], [7.103, 7.134, 5.752], [6.277, 8.153, 14.286], [1.957, 2.213, 5.416], [9.167, 7.822, 11.435], [1.336, 4.87, 5.932], [6.085, 9.603, 10.032], [8.111, 9.127, 11.456], [1.788, 3.489, 10.756], [9.62, 7.509, 9.877], [2.976, 1.517, 9.728], [7.026, 1.276, 11.095], [3.589, 3.042, 18.382], [1.968, 2.904, 16.859], [1.443, 9.815, 19.634], [1.608, 7.572, 21.974], [8.697, 8.234, 15.43], [5.046, 4.82, 19.285], [8.608, 6.206, 23.45], [10.358, 4.907, 23.079], [5.11, 2.323, 21.977], [5.11, 6.203, 23.446], [10.104, 6.27, 19.381], [8.688, 2.085, 19.913], [10.559, 0.774, 19.357], [6.353, 3.907, 15.96], [6.856, 10.155, 23.076], [6.861, 4.91, 23.077], [7.26, 6.879, 17.767], [6.83, 1.207, 19.349], [6.857, 8.683, 21.684], [8.52, 4.817, 19.685], [1.607, 2.321, 21.978], [2.011, 6.804, 16.546], [1.607, 9.012, 23.499], [8.606, 0.954, 23.453], [0.925, 1.329, 16.222], [6.973, 8.735, 18.593], [10.356, 10.157, 23.077], [3.359, 3.432, 21.692], [10.358, 3.433, 21.691], [8.605, 9.012, 23.496], [5.112, 3.763, 23.503], [7.13, 2.398, 17.8], [4.753, 3.213, 16.875], [1.501, 7.036, 19.651], [5.546, 10.083, 19.119], [5.105, 0.954, 23.449], [10.358, 8.682, 21.687], [3.358, 8.684, 21.687], [1.604, 2.002, 19.831], [8.608, 7.571, 21.972], [3.649, 6.447, 19.109], [10.138, 7.44, 17.748], [5.107, 7.571, 21.972], [3.359, 4.907, 23.079], [8.231, 10.193, 18.996], [1.609, 6.202, 23.447], [1.876, 0.403, 14.71], [6.76, 5.779, 19.458], [4.936, 2.051, 19.81], [6.945, 2.551, 14.757], [1.46, 8.527, 17.883], [10.161, 1.968, 17.781], [8.609, 3.764, 23.503], [10.481, 4.748, 18.086], [10.355, 6.154, 21.491], [2.65, 4.854, 18.313], [8.608, 2.32, 21.978], [10.016, 1.948, 15.021], [1.608, 3.761, 23.506], [3.351, 0.905, 21.492], [0.555, 10.218, 17.359], [3.358, 6.156, 21.492], [10.354, 0.905, 21.493], [3.456, 10.433, 19.55], [5.108, 9.011, 23.5], [6.855, 0.905, 21.492], [8.89, 3.381, 18.275], [5.507, 7.416, 19.802], [1.605, 0.952, 23.451], [6.86, 6.155, 21.489], [6.861, 3.434, 21.689], [3.357, 10.158, 23.077], [3.348, 8.515, 18.837], [3.326, 0.935, 17.881], [6.604, 9.44, 16.596], [3.534, 3.969, 13.63], [2.613, 5.367, 12.414], [5.09, 4.787, 14.492], [4.13, 7.055, 14.684], [5.261, 8.771, 12.243], [8.69, 6.475, 16.326], [1.357, 4.845, 16.584], [10.216, 5.568, 15.452], [8.019, 4.585, 16.921], [10.4, 7.889, 12.454], [1.713, 9.255, 11.971], [3.787, 2.1, 14.366], [4.542, 0.187, 16.091], [8.441, 7.466, 19.896], [6.963, 5.897, 15.18], [0.468, 5.841, 13.363], [8.44, 1.603, 14.007]]}, "run_times": ["melt and quench of 2 cells with the learned potential PET-MAD, 64 runs (164 atoms): 2,916 to 5,098 s each on 4 vCPUs (AMD EPYC, Intel Xeon).", "r²SCAN relaxation, 128 runs (164 atoms): 119 to 1,020 s each on 16 vCPUs (AMD EPYC, Intel Xeon).", "HSE06 single point, 2 runs (164 atoms): 821 to 843 s each on 16 vCPUs (Intel Xeon)."]}